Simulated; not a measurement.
{"formula": "MoO(PO4)", "space_group": "P-1", "property": "orbital make-up of the electronic states", "method": {"name": "r²SCAN+U (U = 2.7 eV on Mo), with Löwdin's projections of the states", "program": "our DFT code", "known_error": "In our tests on eleven compounds of Cr to Ni, VASP's U, which acts on other orbitals than our DFT code's, gave the d states 1 to 9 points more of the valence edge, in one made the lowest empty state another band's, and moved the d states' centre up by up to 0.4 eV and the anion's p down by up to 0.6 in the five where those were compared, while another choice of orbitals often changes a share by 10 to 60% of itself."}, "notes": ["Our DFT code projects the states on free atoms' orbitals, made orthogonal by Löwdin's method, and our own script averages over energy, so counts and shares are approximate.", "A shell's centre is the mean energy of the middle 80% of its filled states, over all its element's atoms, and its marks are the means around their 10% and 90% points. Its count includes its share of the bonds, so a formally empty shell has one too.", "What a shell has below the lowest energy that is counted, as in the 2s bands of N, O and F, is left out, so its count can be short.", "Energies are from the valence-band top, and states are counted down to −12 eV. A shell may have gaps between its marks, so its centre is a mean and needn't be a level. Weight in a distant band can pull a mark far out, and the centre too.", "The U lowers the filled states of the shell that it acts on and raises the empty ones, so these figures depend on its size.", "The shares of the highest filled and the lowest empty state are means over any states that are degenerate with them. Those within 0.3 eV can differ, since a flatter band nearby can outweigh that state.", "The rest of the states lies in shells that aren't named, such as most elements' outer s, or in no orbital, as between the atoms. Most metals' empty p shells aren't projected on, so their neighbours' counts and shares take in part of that weight.", "The remaining notes are on the crystal's structure and ground state.", "The gap in r²SCAN+U may be too narrow, but a U on Mo or W can also open a gap in a crystal that is really a metal.", "r²SCAN+U can choose the wrong magnetic order, or give one to a crystal that really has none.", "A U can give moments to a compound with one d electron that really has none, as it does the metal SrVO₃, and VO₂, whose ions really pair."], "caution": "The crystal's structure or ground state is in some doubt; see the notes after the results.", "structure": {"cell": {"a": 7.179, "b": 7.441, "c": 7.561, "alpha": 88.85, "beta": 90.47, "gamma": 62.53}, "sites": [["Mo", "2i", 0.2013, 0.0388, 0.2692], ["Mo", "2i", 0.2963, 0.4541, 0.7717], ["P", "2i", 0.0291, 0.7379, 0.1051], ["P", "2i", 0.4768, 0.2578, 0.3945], ["O", "2i", 0.0206, 0.7573, 0.6706], ["O", "2i", 0.0536, 0.3987, 0.8104], ["O", "2i", 0.1008, 0.8293, 0.2552], ["O", "2i", 0.1443, 0.094, 0.009], ["O", "2i", 0.2204, 0.6138, 0.9911], ["O", "2i", 0.2968, 0.3787, 0.5201], ["O", "2i", 0.3379, 0.9088, 0.5007], ["O", "2i", 0.394, 0.1641, 0.2546], ["O", "2i", 0.4532, 0.6039, 0.7036], ["O", "2i", 0.4992, 0.2291, 0.8351]], "relaxed_in": "r²SCAN+U (U = 2.7 eV on Mo)", "starting_structure": "a calculated one from the Materials Project"}, "values": {"filled_shells": {"Mo 4d": {"electrons_per_atom": 3.5, "centre_eV": -4.9, "lower_mark_eV": -7.8, "upper_mark_eV": -0.7}, "P 3p": {"electrons_per_atom": 1.0, "centre_eV": -6.35, "lower_mark_eV": -7.7, "upper_mark_eV": -3.3}, "O 2p": {"electrons_per_atom": 4.9, "centre_eV": -4.1, "lower_mark_eV": -7.5, "upper_mark_eV": -1.8}}, "shares_within_0.3_eV_of_the_valence_band_top_percent": {"O 2p": 47, "Mo 4d": 47, "P 3p": 2, "the rest": 4}, "shares_within_0.3_eV_of_the_conduction_band_bottom_percent": {"Mo 4d": 64, "O 2p": 30, "P 3p": 1, "the rest": 4}, "shares_of_the_highest_filled_state_percent": {"O 2p": 51, "Mo 4d": 45, "P 3p": 1, "the rest": 3}, "shares_of_the_lowest_empty_state_percent": {"Mo 4d": 66, "O 2p": 26, "P 3p": 2, "the rest": 5}}, "ground_state": {"method": "r²SCAN+U", "program": "our DFT code", "energy_above_hull_meV_per_atom": 12, "magnetic_order": "antiferromagnetic"}, "notes_on_the_results": {"notes": ["The remaining notes are on the crystal's structure and ground state.", "Started from a learned potential's guess instead, DFT relaxes the crystal into another form, with space group P2_1/c and 12.40 Å³ per atom, which is 7 meV per atom lower.", "The crystal lies 12 meV per atom above another structure of this formula, one from the Materials Project in space group P4/n.", "The electrons with a U may settle in several states, and this is the lowest that a search found in this cell."]}, "run_times": {"this_property": ["Our DFT code, r²SCAN+U single point with density of states (28 atoms, 4×4×4 k-mesh, 648-point k-mesh for the density of states, spin-polarised): 8.8 min on 16 vCPUs (Intel Xeon)."]}}